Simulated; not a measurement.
{"fragment": "SiH2I2", "formula": "SiH2I2", "covered_by": "I*, 6 in the cell, or 5.2 a nm²", "face": "NiSi(111)", "about": "Part of a network of reactions for the thermal atomic layer deposition of NiSi on itself. The slab was cut from the crystal at rev-vdW-DF2's lattice (a = 5.156, b = 3.364, c = 5.600 Å), and is 8.2 Å thick, with its lowest 57% of atoms held and Ni and Si outermost. In rev-vdW-DF2 it had the lowest surface energy, by only 1 to 3%, of 39 endings of 9 low-index faces that aren't polar, each in its smallest cell, at chemical potentials midway between those of the film's equilibria with its two neighbouring solids. In rev-vdW-DF2's tests of this slab with Cl, CO and an adatom, a finer k-mesh than the energies' moved an energy of adsorption by up to 0.01 eV (0.8%), a wider cell (where the site was the same) by 0.009 eV (0.7%), and more held layers by 0.03 eV (2.3%), where the percentages are of those energies' mean size.", "method": "Plane-wave PAW DFT in our DFT code. rev-vdW-DF2 made the structures and vibrations, from starts that learned potentials proposed, and r²SCAN+rVV10, optB88-vdW and RPBE are single points on those structures. optB88-vdW is close kin to rev-vdW-DF2, so their agreement shows little. RPBE has no dispersion, so it binds large fragments too weakly, to the slab and to each other. A star marks what is adsorbed. Energies are electronic, with no zero-point energy unless they say so. PET-MAD ran with D3 dispersion. The slab is Ni42Si48, with its lowest 51 atoms held, in a cell of 1.16 nm² by 27.5 Å, with a dipole correction. Its k-mesh is 2×2 shifted for structures and 3×3 shifted for energies, which are extrapolated from a Gaussian smearing of 0.2 eV. Each energy had a search for lower electronic states. rev-vdW-DF2's also tested for a magnet, and the other methods have spin only where it found one. In a bond or a structure the slab's atoms are marked (s) and the layer's (l), and z is from the slab's highest atom under the layer alone. Atoms count as bonded within 1.22 times the sum of their covalent radii plus 0.1 Å, and hollows of different stacking aren't told apart. Wavenumbers are with the slab held still, so by the reduced mass the stretch of a bond to one of its atoms is too low, by up to about half where that atom is much the lighter. The layer is held still too, so the stretch of a heavy atom's bond to one of its light atoms can be several times too low. The layer's copies are spectators, and whatever the equation names is added to them. Every structure has that same count, which stay whole on the slab but are arranged anew, and its energy is taken against the layer alone, as its own search arranged it, which needn't be the lowest way. What is added can squeeze the spectators into the rest of a small cell, which can cost more than on a wide face at this coverage. Only a metal atom that is added, bare or in a complex, may bond to spectators, and not if one of its ligands is their like. Any other bond to one counts as another species, and so as another step. Whether such a layer would form, or last at a process's temperature, isn't tested here.", "the_layer_alone_in_rev-vdW-DF2": {"copies_by_their_bonds": {"I to 1 Si": 4, "I to 1 Ni and 1 Si": 2}}, "known_errors": ["Against 9 binding energies of H, O and small molecules on Ru, Rh and Ir, derived from measurements, the mean absolute error was 0.33 eV (29% of the mean size) in rev-vdW-DF2, 0.49 (43%) in r²SCAN+rVV10, 0.33 (29%) in optB88-vdW and 0.29 (25%) in RPBE. In rev-vdW-DF2, all of them were too strong. RPBE's error is mostly that of NH₃ and two alkanes, which it binds too weakly or not at all. In rev-vdW-DF2, 7 differences between them of over 0.2 eV (0.61 on average) were 25% off, and 100% had the right sign. So rev-vdW-DF2 missed our pass mark (0.2 eV and 25%, with differences under 50% off and 85% right in sign). Trends between faces are barely tested. No measured case had a halogen, a precursor or a large ligand, or was on Mo or a compound.", "That check is of clean faces. Among spectators only two values were checked, water's binding among O on Ru and CO's barrier to burning among O on Rh (with 0.44 of a layer, against the measured 0.5), and the mean absolute error was 0.18 eV (20% of the mean size) in rev-vdW-DF2, 0.33 (37%) in r²SCAN+rVV10, 0.18 (21%) in optB88-vdW and 0.27 (30%) in RPBE. These are too few for a pass.", "A lower arrangement may exist. A fragment that is no step's reactant has seldom had such a start.", "Of 161 random states and tops on covered faces, a search twice as long from another seed found one lower by over 0.1 eV for 29 (18%), by 1.12 eV at most, and only a higher one for 25. It found one for 1 of the 2 that had none.", "In 14 random cases with no spin in the narrower cells, VASP's r²SCAN+rVV10 gave the saddles' heights over their two ends within 0.008 eV of this program's on average (1.0% of their mean size), and 0.04 eV at worst."], "search": "The learned potential PET-MAD relaxed 56 starts, and then 72 changes to the lowest. The starts brought the free molecule down onto the layer or into a hole in it, or took its poses from the clean face, so a lower form may lie behind a barrier. One more had DFT's state on the clean face, held while the spectators settled. Some were set aside, as it broke up (23 starts). Another learned potential relaxed the lowest again. DFT relaxed 5 of the proposed structures.", "reaction": "SiH2I2(g) → SiH2I2*", "its_energy_eV": {"covered": {"rev-vdW-DF2": -0.42, "r²SCAN+rVV10": -0.46, "optB88-vdW": -0.55, "RPBE": 0.29, "range": "0.84 eV, 195% of their mean size (0.13 eV without RPBE)", "signs": "differ, but only by RPBE's"}, "clean": {"rev-vdW-DF2": -0.68, "r²SCAN+rVV10": -0.73, "optB88-vdW": -0.75, "RPBE": 0.23}}, "rise_from_the_clean_face_eV": {"rev-vdW-DF2": 0.26, "r²SCAN+rVV10": 0.27, "optB88-vdW": 0.2, "RPBE": 0.07, "range": "0.20 eV, 100% of their mean size (0.07 eV without RPBE)", "signs": "agree"}, "in_rev-vdW-DF2": {"bonded": "it lies clear of the slab", "bonded_on_the_clean_face": "I to 1 Si", "bonds_to_the_slab_Å": "none, and the nearest contact is 3.57 Å", "own_bonds_Å": {"I1–Si2": 2.46, "Si2–H3": 1.49, "Si2–H4": 1.49, "Si2–I5": 2.46}, "bader_charge_e": -0.02, "bader_charges_e": {"I1": -0.51, "Si2": 2.27, "H3": -0.63, "H4": -0.63, "I5": -0.52}, "work_function_eV": {"the_layer_alone": 4.92, "with_it": 5.11}, "wavenumbers_cm-1": "9 20 21 24 30 80 101 309 369 502 638 746 872 2161 2191", "to_the_nearest_spectators_Å": ["Si2–I(l) 3.79", "Si2–I(l) 4.04", "Si2–I(l) 4.15"], "structure_Å": "I1 0.00 0.00 5.00; Si2 -1.04 -2.18 4.52; H3 -0.10 -3.25 4.94; H4 -1.37 -2.25 3.07; I5 -3.11 -2.46 5.81; I(l) 2.09 -2.29 2.39; I(l) -3.40 0.34 2.43; I(l) -0.32 -5.43 2.04"}, "notes": ["SiH2I2* is bound differently on the clean face (I to 1 Si), so the two faces' values are of unlike states."], "doubts": ["Some of these results are doubtful; see the notes after them."], "notes_on_the_results": {"doubts": ["On PET-MAD 23 of 56 starts of SiH2I2* broke up, so it may split where it reaches the slab, as most of those starts put it in a ready hole in the layer. Its state is only the lowest that stayed whole.", "In rev-vdW-DF2 1 of 3 starts of SiH2I2* on the clean face didn't stay as they were. The lowest of those became SiH2I* + I*, 1.44 eV below the given state, which may be short-lived."]}, "run_times": ["a search for a fragment's layers with the learned potential PET-MAD (102 atoms): 2,554 s on 16 vCPUs (AMD EPYC).", "anneals by molecular dynamics, and relaxations with a learned potential, and not DFT (96 atoms): 101 s on one shared H100.", "relaxations with a learned potential, and not DFT, 2 runs (96 to 101 atoms): 1 to 2 s each on one shared H100.", "rev-vdW-DF2 relaxation of a slab in our DFT code, 9 runs (96 to 101 atoms): 73 to 422 s each on 16 vCPUs (AMD EPYC, Intel Xeon).", "rev-vdW-DF2 single point on a slab in our DFT code, with a search for lower electronic states, 4 runs (96 to 101 atoms): 48 to 336 s each on 16 vCPUs (AMD EPYC).", "a search for a fragment's poses with the learned potential PET-MAD (95 atoms): 556 s on 16 vCPUs (AMD EPYC).", "a search for a fragment's poses among spectators with the learned potential PET-MAD (101 atoms): 478 s on 16 vCPUs (Intel Xeon).", "a search for spectators' places around a held fragment with the learned potential PET-MAD (101 atoms): 114 s on 16 vCPUs (Intel Xeon).", "r²SCAN+rVV10 single point on a slab in our DFT code, with a search for lower electronic states, 2 runs (96 to 101 atoms): 176 to 396 s each on 16 vCPUs (Intel Xeon).", "optB88-vdW single point on a slab in our DFT code, with a search for lower electronic states, 2 runs (96 to 101 atoms): 64 to 117 s each on 16 vCPUs (AMD EPYC).", "RPBE single point on a slab in our DFT code, with a search for lower electronic states, 2 runs (96 to 101 atoms): 90 to 96 s each on 16 vCPUs (AMD EPYC, Intel Xeon).", "rev-vdW-DF2 force constants of an adsorbate by finite differences in our DFT code (101 atoms): 416 s on 16 vCPUs (AMD EPYC)."]}